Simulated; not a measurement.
{"formula": "ScNiRu", "space_group": "Imma", "property": "relaxed structure and formation energy", "method": {"name": "r²SCAN", "program": "dft", "known_error": "On alloys and other crystals with few anions or none in our tests, it missed measured formation enthalpies by 0.05 eV per atom and volumes by 1.5% on average. Its competing phases and elements may have used any of our builds. Put on one zero, their energies agreed within 0.13 meV per atom in nine of ten, but about one magnetic run in fifty ended in another state."}, "notes": ["A learned potential took the relaxation's first steps, and DFT finished it. No distortion of lower symmetry was looked for, except any that an order of spins or orbitals brings, so the crystal may be unstable against one.", "The hull is built from a list of measured and predicted phases of these elements, in the same method. Most of those were relaxed by a learned potential and then loosely by DFT, which in a few left the potential's cell as it was.", "In our tests the cohesive energies of 22 transition metals missed by 0.4 eV per atom on average, and a compound carries its elements' errors in proportion.", "The states at the Fermi level are averaged over about 0.1 eV.", "The formation energy is relative to hcp Sc (ferromagnetic in r²SCAN, unlike the real metal; the moments lower that metal by about 40 meV per Sc atom), ferromagnetic fcc Ni and hcp Ru.", "Our list of phases has no other structure of this formula, so none was compared."], "structure": {"cell": {"a": 4.893, "b": 4.953, "c": 7.326}, "sites": [["Sc", "4e", 0, 0.25, 0.6268], ["Ni", "4c", 0.25, 0.25, 0.25], ["Ru", "4a", 0, 0, 0]], "relaxed_in": "r²SCAN", "before_relaxation": {"source": "a calculated one, made by putting other elements into a structure from the Materials Project or the Crystallography Open Database and relaxing it with the learned potential PET-OMat", "space_group": "Imma", "cell": {"a": 4.931, "b": 4.986, "c": 7.344}, "sites": [["Sc", "4e", 0, 0.25, 0.6264], ["Ni", "4c", 0.25, 0.25, 0.25], ["Ru", "4a", 0, 0, 0]]}}, "values": {"formation_energy_eV_per_atom": -0.446, "energy_above_hull_meV_per_atom": 0, "cohesive_energy_eV_per_atom": 5.44, "band_gap_eV": 0.0, "states_at_fermi_level_per_eV_per_atom": 0.81, "unenhanced_sommerfeld_coefficient_mJ_per_K2_per_mol_of_atoms": 1.92, "density_g_per_cm3": 7.66, "volume_Å3_per_atom": 14.8, "magnetic_order": "none", "dimensions_of_bonding": 3, "is_polar": false, "nearest_neighbours_Å": {"Ni–Ni": 2.45, "Ru–Ru": 2.48, "Sc–Ru": 2.9}, "neighbours": {"Sc": "6 Ru (4 at 2.90 and 2 at 3.00 Å), 6 Ni (4 at 2.91 and 2 at 3.02 Å) and 4 Sc (2 at 3.04 and 2 at 3.10 Å)", "Ni": "2 Ni at 2.45 Å, 4 Ru at 2.53 Å and 6 Sc (4 at 2.91 and 2 at 3.02 Å) [icosahedron]", "Ru": "2 Ru at 2.48 Å, 4 Ni at 2.53 Å and 6 Sc (4 at 2.90 and 2 at 3.00 Å) [icosahedron]"}, "lowest_mixture_of_other_formulas": [{"formula": "ScNi2", "space_group": "Fd-3m", "share_of_atoms": 0.5, "formation_energy_eV_per_atom": -0.488, "structure_is_from": "the Materials Project"}, {"formula": "ScRu2", "space_group": "P6_3/mmc", "share_of_atoms": 0.5, "formation_energy_eV_per_atom": -0.404, "structure_is_from": "the Materials Project"}], "energy_above_that_mixture_meV_per_atom": 0}, "notes_on_the_results": {"notes": ["The relaxed crystal is itself among the listed phases, one from Alexandria.", "No lower state came from starting with parallel or opposed spins."]}, "run_times": {"relaxation_and_ground_state": ["r²SCAN single point, 15 runs: from 8 s (6 atoms, 7×7×7 k-mesh, light settings) to 29 s (12 atoms, 192 k-points, spin-polarised, light settings) on 4 vCPUs (AMD EPYC), summing to 4.0 min.", "r²SCAN single point, 3 runs (spin-polarised, light settings): from 13 s (6 atoms, 7×7×7 k-mesh) to 26 s (12 atoms, 192 k-points) on 16 vCPUs (AMD EPYC), summing to 52 s.", "r²SCAN relaxation (6 atoms, 432 k-points, 5 steps): 16 s on 4 vCPUs (AMD EPYC).", "r²SCAN single point with band energies (6 atoms, 480 k-points, bands at 369 k-points): 9 s on 16 vCPUs (AMD EPYC).", "Together these used 33 vCPU-minutes."]}}